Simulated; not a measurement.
{"formula": "La1.3Bi0.7Sn2O7", "space_group": "Fd-3m", "property": "random alloy", "of": {"alloy": "(La1-xBix)2Sn2O7", "x": 0.35}, "method": {"name": "r²SCAN on a special quasirandom cell of 110 atoms, at 0 K and without the entropy of mixing; the gap is HSE06's without spin–orbit coupling, self-consistent on one k-point, plus what a dense mesh adds in the end members, and with degenerate band edges averaged", "program": "The DFT code, and icet 4.0 for the arrangement", "known_error": "In our tests on crystals other than halides to which it gave 4 to 6 eV, HSE06 missed 14 measured band gaps by 0.4 eV on average, nearly always too narrow, and 28 edges of absorption by as much, either way."}, "notes": ["In our tests two codes' mixing energies differed by up to 1.3 meV per atom, which here would be 0.03 eV in the interaction parameter.", "The distances are means over each shared site's 8 nearest atoms in the structure that is given, and leave out any bond that the cell has formed since."], "caution": "Some of these results are doubtful; see the notes after them.", "structure": {"origin_choice": 2, "cell": {"a": 10.718}, "sites": [[{"La": 0.65, "Bi": 0.35}, "16c", 0, 0, 0], ["Sn", "16d", 0.5, 0.5, 0.5], ["O", "8a", 0.125, 0.125, 0.125], ["O", "48f", 0.4213, 0.125, 0.125]], "relaxed_in": "r²SCAN", "starting_structure": "one between the relaxed La2Sn2O7 and Bi2Sn2O7, both begun in the structure of La2Sn2O7, which is a calculated one from the Materials Project"}, "values": {"band_gap_eV": 4.32, "band_gap_with_spin_orbit_eV": 4.2, "gap_type": null, "bowing_at_this_x_eV": null, "end_members_gaps_in_this_structure_eV": {"La2Sn2O7": 4.4, "Bi2Sn2O7": 3.83}, "mixing_energy_meV_per_atom": -8.5, "interaction_parameter_eV_per_shared_site": -0.206, "formation_energy_eV_per_atom": -2.401, "density_g_per_cm3": 7.3, "volume_Å3_per_atom": 13.99, "volume_above_vegards_law_percent": 0.7, "mean_lengths_of_the_given_structures_bonds_Å": {"La–O": 2.56, "Bi–O": 2.58}}, "ground_state": {"method": "r²SCAN", "program": "dft", "energy_above_hull_meV_per_atom": 0}, "notes_on_the_results": {"notes": ["The cell didn't keep the structure that is given, since the atoms of one kind of site moved 0.21 Å together, so its values are those of a distorted form.", "The gap lies 0.1 eV above the line between the end members', which may come from a distortion that they weren't free to make, or from so small a cell's lack of the clusters that would narrow it.", "The valence top has only 24% of its weight at L, unlike an end member's, so the gap counts as neither direct nor indirect. It may be narrower in a larger cell.", "The gap with spin–orbit coupling is HSE06's, less the 0.12 eV that the coupling takes from r²SCAN's gap in this cell.", "The bowing has no value, since a band edge is unlike the end members'. Taken as they stand, the gaps would give 0.04 eV.", "That figure is of the gap from L to Γ, which is 4.54 eV in La2Sn2O7 and 3.92 in Bi2Sn2O7.", "By a learned potential, Bi2Sn2O7 would distort in this structure and gain 19 meV per atom. Its energy and volume leave that out, while the alloy's cell was free to distort, so the mixing energy may be too low, and the departure from Vegard's law may be the distortion's.", "Among measured and predicted phases the hull is of La2Sn2O7 (Fd-3m) and Bi2Sn2O7 (Cc), and lies 8 meV per atom below the end members in this structure, from which the mixing energy is taken. The alloy lies below that hull.", "The structure is the supercell's average, in La2Sn2O7's symmetry, and the atoms lie up to 0.39 Å from its sites. A learned potential took the relaxation's first steps, and DFT finished it.", "The formation energy is relative to rhombohedral Bi, double hcp La, grey Sn and O₂ molecules."]}, "run_times": {"this_property": ["r²SCAN single point, 3 runs (22 atoms): from 4 s (3×3×3 k-mesh) to 11 s (5×5×5 k-mesh) on 4 vCPUs, summing to 21 s.", "r²SCAN relaxation (22 atoms, 3×3×3 k-mesh, 5 steps): 12 s on 4 vCPUs (Intel Xeon Platinum 8488C).", "r²SCAN single point with band energies, 2 runs (22 atoms, 3×3×3 k-mesh): 5 s (bands at 2 k-points) and 10 s (bands at 20 k-points) on 4 vCPUs (AMD EPYC).", "r²SCAN+SOC single point with band energies (22 atoms, 3×3×3 k-mesh, bands at 5 k-points): 9 s on 16 vCPUs (AMD EPYC).", "The learned potential PET-MAD, first guess at the structure, which DFT may not use (22 atoms): 15 s on 4 vCPUs (AMD EPYC).", "r²SCAN single point, 5 runs (22 atoms): from 12 s (3×3×3 k-mesh, spin-polarised) to 18 s (40 k-points) on 4 vCPUs (AMD EPYC), summing to 73 s.", "r²SCAN relaxation, 3 runs (22 atoms, 3×3×3 k-mesh): from 9 s (2 steps) to 13 s (6 steps) on 4 vCPUs (AMD EPYC), summing to 34 s.", "r²SCAN relaxation (110 atoms, 2×2×2 k-mesh, 6 steps): 1.7 min on 16 vCPUs (AMD EPYC).", "r²SCAN single point with band energies, 5 runs (22 atoms): from 8 s (5 k-points, bands at 3 k-points) to 16 s (3×3×3 k-mesh, bands at 21 k-points) on 4 vCPUs (AMD EPYC), summing to 51 s.", "r²SCAN single point with band energies (110 atoms, 1 k-point, bands at 8 k-points): 38 s on 16 vCPUs (AMD EPYC).", "The learned potential PET-MAD, relaxations of the shaken end members, with the choice of their supercell (110 atoms): 2.4 min on 4 vCPUs (AMD EPYC).", "HSE06 single point with band energies, 4 runs (22 atoms, bands at 3 k-points): from 16 s (16 k-points) to 33 s (5 k-points) on 16 vCPUs (AMD EPYC), summing to 97 s.", "icet and the learned potential PET-MAD, search for a special quasirandom structure, and its relaxation to start DFT from (110 atoms): 49 s on 4 vCPUs (Intel Xeon).", "r²SCAN+SOC single point with band energies, 2 runs (22 atoms, 5 k-points, bands at 3 k-points): 22 s each on 4 vCPUs (AMD EPYC).", "r²SCAN+SOC single point with band energies (110 atoms, 1 k-point, bands at 2 k-points): 84 s on 16 vCPUs (AMD EPYC).", "HSE06 single point with unfolded bands (110 atoms, 1 k-point, bands at 3 k-points): 28 min on 16 vCPUs (AMD EPYC).", "Together these used 9.5 vCPU-hours.", "Of these, the runs added for a random alloy's supercell (methods run: r²SCAN, a learned potential, HSE06, r²SCAN+SOC) used 9.5 vCPU-hours.", "A calculation may also rest on runs that weren't added for it.", "Its runs, timed or not, include those on its pure end members."]}}